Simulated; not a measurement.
{"formula": "Be2SnGeAs4", "space_group": "I-4", "property": "point defect", "of": {"defect": "C on As's site"}, "method": {"name": "r²SCAN supercell at one k-point, searched from several starting structures in PBEsol, corrected for its size, and set against HSE06's band edges", "program": "VASP 6.6.1, with our DFT code for the band edges and the permittivity, and pydefect 0.10.1 for the correction", "known_error": "Twenty-four acceptors' levels were 0.26 eV from measured ones on average, and mostly too deep; formation energies were 0.5 eV off for Schottky and Frenkel pairs, nearly all in halides, and a like calculation of neutral oxygen vacancies was 0.8 eV off."}, "notes": ["Charges from +1 to −1 were calculated, in a supercell of 48 atoms whose images lie 10.3 Å apart. There, at one mean-value k-point, away from Γ, VASP relaxed six defect structures with PBEsol, and then, with r²SCAN, the best at each charge that the defect held. A relaxation stops, often at its first step in the second functional, once it is predicted to gain under 4 meV more in the first or 8 meV in the second, and that gain is counted. One that runs out of steps may have up to 50 meV left. The size correction (after Kumagai and Oba) uses a static permittivity of 12.8 to 12.9 by axis.", "Only the nearest neighbours are listed, so longer bonds may be left out.", "The remaining notes are on the crystal's structure and ground state.", "With spin–orbit coupling a gap in r²SCAN is usually too narrow, so it needn't be nearer the real one than the gap without."], "caution": "Some of these results are doubtful; see the notes after them.", "values": {"host_band_gap_eV": 1.3, "stable_charges": [0, -1], "transition_levels": [{"charges": "0/-1", "above_valence_band_eV": 0.03, "below_conduction_band_eV": 1.28, "kind": "shallow acceptor"}], "formation_energy_with_fermi_level_at_valence_band_top_eV": {"0": 2.68, "-1": 2.71}, "formation_energy_with_fermi_level_in_mid_gap_eV": 2.05, "growth_for_these_energies": {"favours_the_defect": "most", "chemical_potentials_from_elements_at_0_K_eV": {"C": 0.0, "As": -0.27}, "in_equilibrium_with": ["the phases into which the crystal would decompose, in its place", "elemental C", "elemental Ge", "solid BeSnAs₂ from the Materials Project", "solid Be₂C from the Materials Project"]}}, "structure": {"cell": {"a": 5.509, "c": 11.079}, "sites": [["Be", "2a", 0, 0, 0], ["Be", "2c", 0, 0.5, 0.25], ["Sn", "2b", 0, 0, 0.5], ["Ge", "2d", 0, 0.5, 0.75], ["As", "8g", 0.21, 0.2363, 0.1298]], "relaxed_in": "r²SCAN", "starting_structure": "a calculated one from the Open Quantum Materials Database"}, "ground_state": {"method": "r²SCAN", "program": "our DFT code", "energy_above_hull_meV_per_atom": 11, "magnetic_order": "none"}, "notes_on_the_results": {"notes": ["Aligned by the mean electrostatic potential, HSE06's valence-band top lies 0.19 eV below r²SCAN's, and its conduction-band bottom 0.17 eV above r²SCAN's, whose gap is 0.94 eV with the supercell's settings. These values leave out spin–orbit coupling, which narrows the ground state's gap by 0.10 eV. Unless it is said below, a deep level stays put while those edges move, so its depth changes by that edge's shift.", "The level (0/−1) is shallow: no deeper state of its hole was found by a search that began in PBEsol, and a hydrogen-like model with a calculated band mass of 0.36 free-electron masses binds it by roughly 0.029 eV.", "At a charge of −1, it has 2 Be at 1.84 Å, 1 Ge at 2.01 Å and 1 Sn at 2.21 Å, where As had 2 Be at 2.26 to 2.29 Å, 1 Ge at 2.45 Å and 1 Sn at 2.59 Å.", "These energies put the crystal 11 meV per atom above its competing phases of other formulas, which is within the functional's error, so it is taken as level with them, which narrows the chemical potentials' range or fixes them.", "With the Fermi level at the valence-band top, the formation energy is 3.52 eV at a charge of +1. By these runs that charge is never stable, and in a larger cell the defect may not keep it.", "The remaining notes are on the crystal's structure and ground state.", "At its size, the gap in r²SCAN is typically 20 to 40% too narrow, by our tests, and can be under half the real one."]}, "run_times": {"this_property": ["Our DFT code, r²SCAN single point (8 atoms, 4×4×4 k-mesh): 7 s on 4 vCPUs (AMD EPYC).", "Our DFT code, HSE06 single point with band energies (8 atoms, 5×5×5 k-mesh, bands at 2 k-points): 60 s on 16 vCPUs (AMD EPYC).", "Our DFT code, r²SCAN single point with band energies (8 atoms, 128 k-points, bands at 4 k-points): 23 s on 4 vCPUs (Intel Xeon).", "Our DFT code, r²SCAN DFPT Γ-point phonons, permittivity and Born charges with their ground state (8 atoms, 128 k-points, 432-point k-mesh for the density and further k-points of its own for the field's response): 59 s on 16 vCPUs (AMD EPYC).", "pydefect, finite-size charge corrections, 6 runs: 2 to 3 s each on 4 vCPUs (AMD EPYC), summing to 13 s.", "Its runs, timed or not, include those on the perfect crystal, and any on an element, but not those behind its hull of competing phases."]}}